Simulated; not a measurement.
{"formula": "Ru5Al6", "space_group": "Immm", "property": "optical response and colour of a metal", "method": {"name": "r²SCAN", "program": "dft", "known_error": "In our tests on 21 metals, its reflectance near 633 nm missed the measured one by 4 percentage points in the median, but by 19 to 28 in copper, TiN and AuAl₂, and in an earlier test by 38 in VN."}, "notes": ["The spectrum is that of independent particles, without local fields or spin–orbit coupling. The free electrons' damping isn't calculated, but taken as 0.1 eV. The transitions between bands are smeared by 0.1 eV, and their lifetimes, which would smooth peaks and dips, are left out.", "A reflectance is a flat surface's at normal incidence, and the colour is that of its mirror reflection in daylight. They and ε are means over polarisations. The film is free-standing and has that mean ε, and the sunlight is AM1.5G. The sphere is far smaller than the wavelength, and a value for a range is a mean over photon energy.", "The lowest plasmon is taken as the first energy at which ε₁ rises through zero with an ε₂ under 2, or under 5 if that zero is sharp. The strongest peak of energy loss can lie far higher. Over 8 eV ε₁ often grazes zero, so the plasmon can be many eV wide, and another zero could have counted. Its energy hasn't been tested against measurement."], "values": {"unscreened_plasma_energy_of_free_electrons_eV": 4.28, "least_unscreened_plasma_energy_over_polarisations_eV": 3.66, "polarisation_of_plasmon_and_onset": "along a", "lowest_plasmon_eV": 21.64, "interband_onset_eV": null, "reflectance_percent": {"450 nm": 42, "550 nm": 54, "633 nm": 56, "650 nm": 56}, "permittivity_at_633_nm": {"ε1": -3.7, "ε2": 18}, "interband_ε2": {"0.5 eV": 80, "0.75 eV": 32, "1 eV": 22, "1.25 eV": 22, "1.5 eV": 18, "2 eV": 17, "3 eV": 9.9, "5 eV": 5.1}, "plasmonic_quality_−ε1/ε2_at_633_nm": 0.21, "colour_CIELAB": {"L*": 78, "a*": -2, "b*": 11, "C*": 11}, "sunlight_absorbed_by_an_opaque_piece_percent": 41, "daylight_through_a_10_nm_film_percent": 29, "width_of_hyperbolic_range_eV": 0.0, "absorption_of_a_small_sphere_in_water_um2_per_um3": {"400 to 700 nm": 21, "700 to 1350 nm": 6.6}, "mean_interband_ε2_from_800_to_2500_nm": 29}, "structure": {"cell": {"a": 4.177, "b": 6.014, "c": 12.475}, "sites": [["Ru", "2a", 0, 0, 0], ["Ru", "4i", 0, 0, 0.3388], ["Ru", "4j", 0.5, 0, 0.1669], ["Al", "4h", 0, 0.2546, 0.5], ["Al", "8l", 0, 0.2482, 0.1668]], "relaxed_in": "r²SCAN", "starting_structure": "a calculated one from the Alexandria database"}, "ground_state": {"method": "r²SCAN", "program": "dft", "energy_above_hull_meV_per_atom": 108, "magnetic_order": "none"}, "notes_on_the_results": {"notes": ["The free electrons' plasma energy is 4.28 eV (5.3 along a, 3.7 along b and 3.7 along c). The plasmon is given for light polarised along a, where the crystal conducts best. That polarisation's ε₁ first rises through zero at 2.80 eV, but with an ε₂ of 8.5 that is too damped to count as a plasmon. The lowest zero that is sharp, or has little loss, is the plasmon at 21.64 eV.", "For light polarised along a, the ε₂ of the transitions between bands is already over 1 at 0.3 eV, the lowest energy that is looked at, so no onset is given. A clear window, in which it stays under 1 just above the plasmon, is looked for only where the plasmon lies under 5 eV.", "At 633 nm, depending on the polarisation, it reflects 54% along a, 56% along b and 58% along c, a contrast of 4 points.", "Between 0.5 and 5 eV, a small sphere of it in water absorbs with its most prominent peak at 4.68 eV, where its cross-section for each volume is 61 μm² per μm³ and ε is −0.55 + 5.1i for the polarisation that absorbs most. The sphere's plasmon needs ε₁ near −3.5 and a small ε₂.", "From 3.76 eV to 4.77 eV, ε₁ is negative for one polarisation and positive for another, and that is the widest of several such stretches. But to count as hyperbolic it has to be larger in size than ε₂ in both, and no such range is 0.05 eV wide. Within that stretch it comes nearest at 4.60 eV, where ε is −0.78 + 5.7i along a, 1.5 + 6.8i along b and 0.20 + 5.5i along c."]}, "run_times": {"this_property": ["r²SCAN single point with independent-particle optics (11 atoms, 432 k-points, 125 bands, k·p interpolation between the k-points): 2.2 min on 4 vCPUs (AMD EPYC)."]}}